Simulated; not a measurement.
{"formula": "LaMnInSe3", "space_group": "P2_1/m", "property": "effective masses", "method": {"name": "r²SCAN+rVV10 without spin–orbit coupling or phonons, as the bare bands' conductivity masses, averaged over each edge's carriers at 300 K", "program": "The DFT code and BoltzTraP2 26.3.1", "known_error": "We have no test on magnets, whose masses depend strongly on the functional."}, "notes": ["A carrier's mass is the harmonic mean over directions.", "The distance to the next band is the least at one k-point, among the states within 0.1 eV of the edge.", "Spin–orbit coupling on its heavy atoms can change the masses markedly.", "The moments are held in their order, which a real crystal may have lost at 300 K. Another order, even of nearly the same energy, can halve or double a heavy mass.", "The remaining notes are on the crystal's structure and ground state.", "Without a U, the gap in r²SCAN+rVV10 of a compound with moments on an open d shell can be several times too narrow.", "r²SCAN+rVV10 can choose the wrong magnetic order, or give one to a crystal that really has none."], "values": {"electron_mass_mₑ": 2.2, "electron_masses_by_direction_mₑ": {"along b": 1.4, "along a": 2.2, "normal to the ab plane": 5.1}, "electron_density_of_states_mass_mₑ": 3.5, "effective_density_of_conduction_states_at_300_K_per_cm3": 1.7e+20, "distance_to_the_next_conduction_band_of_its_spin_eV": 0.0, "hole_mass_mₑ": 0.89, "hole_masses_by_direction_mₑ": {"along b": 0.63, "at 11° from [10−1]": 0.84, "at 23° from the normal to the bc plane": 1.7}, "hole_density_of_states_mass_mₑ": 0.84, "effective_density_of_valence_states_at_300_K_per_cm3": 1.9e+19, "distance_to_the_next_valence_band_of_its_spin_eV": 0.34}, "structure": {"cell": {"a": 7.703, "b": 4.303, "c": 10.057, "beta": 98.19}, "sites": [["La", "2e", 0.2364, 0.25, 0.4151], ["Mn", "2e", 0.9668, 0.25, 0.8909], ["In", "2e", 0.6178, 0.25, 0.1665], ["Se", "2e", 0.0385, 0.25, 0.6571], ["Se", "2e", 0.2034, 0.25, 0.0892], ["Se", "2e", 0.5145, 0.25, 0.6577]], "relaxed_in": "r²SCAN+rVV10", "starting_structure": "a calculated one from the Open Quantum Materials Database"}, "ground_state": {"method": "r²SCAN+rVV10", "program": "dft", "energy_above_hull_meV_per_atom": 65, "magnetic_order": "antiferromagnetic"}, "notes_on_the_results": {"notes": ["The magnetic cell is twice as large as the crystal's primitive cell. That folds the bands, so the next band can be the same one, brought from another wavevector."]}, "run_times": {"this_property": ["r²SCAN+rVV10 single point with band energies, 5 runs (24 atoms, 60 k-points, spin-polarised): from 40 s (bands at 28 k-points) to 4.7 min (bands at 320 k-points) on 16 vCPUs (AMD EPYC), summing to 13 min.", "BoltzTraP2, band interpolation and Boltzmann transport (24 atoms, 16 bands, 449 irreducible k-points): 6 s on 4 vCPUs (AMD EPYC).", "Together these used 3.5 vCPU-hours."]}}